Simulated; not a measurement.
{"material": "amorphous Hf₀.₈Sm₀.₂O₁.₉ on GaN", "family": "amorphous insulators on GaN and silicon carbide", "design": {"channel": "GaN", "host": "Hf", "guest": "Sm", "share": 0.2, "nitrogen": 0}, "what": "one periodic stack of amorphous Hf₀.₈Sm₀.₂O₁.₉ and GaN(0001), with two interfaces", "formula": "Ga120Hf32Sm8H18N120O85", "method": "Quenched from the melt with the learned potential PET-MAD, and partly relaxed in r²SCAN (our DFT code) with the channel's inner planes held. The barriers use this stack's line-up, HSE06 edges for the channel, and dielectric-dependent PBE0 edges for the vibrating glass. The channel is two mirrored halves, whose backs are capped with hydrogen and face each other across a gap.", "check_against_measurements": {"summary": "Barriers for holes were compared with 18 photoemission values from three groups, mostly of simple oxides on GaN. A change of insulator within one group's values was 0.63 eV off, against 1.03 eV for predicting no change, but among the metal oxides alone it was hardly better than predicting no change. Barriers for electrons failed the same check (1.6 eV off, no better than no change), and oxynitrides, the interface's own dipole and the other properties are unchecked.", "properties": {"barrier for holes": {"bar": "missed, with an error in a change of 0.63 eV, where 0.5 was allowed and predicting no change gives 1.03", "least_change_taken_as_resolved": "0.65 eV"}}, "failed": {"barrier for electrons": "an error in a change of 1.63 eV, against a bar of 0.50 and 1.60 for predicting no change"}}, "known_limit": "Against 12 measured cases on GaN and SiC, ten of this method's conduction edges were within about 0.8 eV, as often high as low. MgO's was about 3 eV too low, and that of an oxide of Al and Ti 1.5 eV too high. So a change in the barrier for electrons between insulators was no better than predicting none. Where our DFT code holds a lanthanide's 4f shell in the core, it uses pslibrary's PAW files with an added f projector. That projector was set by agreement with VASP, so a repeat in VASP isn't wholly independent.", "caveats": ["The learned potential treated Sm as Y. DFT has Sm with its 4f shell in the core, so the edges leave out any 4f levels.", "By our own rule, a cell is partly crystallised if its cations' strongest Bragg peak is over half a perfect crystal's. Glassy ones have 0.15 to 0.4 of it, and some lie between.", "The hybrid's gaps of these glasses can miss those of real films by about 2 eV either way. Silica's is 9.9 eV against a measured 8.9 (Afanas'ev and Stesmans, 2000), and MgO's barriers on GaN are 2.3 eV for holes and 0.1 for electrons, against a measured 1.2 and 2.8 (Supardan and colleagues, 2019)."], "against_photoemission": "This very pair wasn't compared. In the check's HfO₂ on GaN, the barrier for holes is 0.31 eV above the median of 2 series of measurements (whose values span 1.3 eV). This design may miss by another amount.", "quench_ps": 14.1, "partly_crystallised": false, "strongest_bragg_peak_of_the_cations": 0.338, "barriers_ev": {"electrons": 1.936, "holes": 1.099}, "r2scan_gap_at_one_k_point_ev": 2.367, "largest_force_left_ev_angstrom": 0.765, "structure_from_learned_potential": {"lattice_angstrom": [[9.567, 5.524, 0.0], [-9.567, 5.524, 0.0], [0.0, 0.0, 47.094]], "sites_fractional": [["Ga", 0.9998, 0.5043, 0.5953], ["Ga", 0.1666, 0.8402, 0.5964], ["Ga", 0.9992, 0.0001, 0.5976], ["Ga", 0.1679, 0.3359, 0.5972], ["Ga", 0.3322, 0.6686, 0.5949], ["Ga", 0.3403, 0.1717, 0.5949], ["Ga", 0.5007, 0.5025, 0.5948], ["Ga", 0.667, 0.8353, 0.5961], ["Ga", 0.4985, 0.0006, 0.5944], ["Ga", 0.6697, 0.3395, 0.5948], ["Ga", 0.8325, 0.672, 0.5952], ["Ga", 0.8342, 0.1702, 0.595], ["N", 0.1663, 0.6716, 0.5826], ["N", 0.3341, 0.0026, 0.5814], ["N", 0.1677, 0.1678, 0.5837], ["N", 0.331, 0.5009, 0.582], ["N", 0.501, 0.8344, 0.5817], ["N", 0.5033, 0.3381, 0.5812], ["N", 0.6669, 0.6711, 0.5816], ["N", 0.8345, 0.003, 0.583], ["N", 0.6672, 0.1696, 0.5823], ["N", 0.8349, 0.506, 0.5816], ["N", 0.0004, 0.8368, 0.5821], ["N", 0.0005, 0.3362, 0.5824], ["Ga", 0.1666, 0.6676, 0.5409], ["Ga", 0.3331, 0.0, 0.5403], ["Ga", 0.1664, 0.1666, 0.5415], ["Ga", 0.3326, 0.4997, 0.5407], ["Ga", 0.5005, 0.8332, 0.5404], ["Ga", 0.5004, 0.334, 0.5402], ["Ga", 0.6668, 0.6674, 0.5405], ["Ga", 0.8337, 0.0, 0.541], ["Ga", 0.6668, 0.1671, 0.5405], ["Ga", 0.8337, 0.501, 0.5404], ["Ga", 0.0003, 0.834, 0.5408], ["Ga", 0.0005, 0.3338, 0.5408], ["N", 0.0, 0.5, 0.527], ["N", 0.1667, 0.8333, 0.527], ["N", 0.0, 0.0, 0.527], ["N", 0.1667, 0.3333, 0.527], ["N", 0.3333, 0.6667, 0.527], ["N", 0.3333, 0.1667, 0.527], ["N", 0.5, 0.5, 0.527], ["N", 0.6667, 0.8333, 0.527], ["N", 0.5, 0.0, 0.527], ["N", 0.6667, 0.3333, 0.527], ["N", 0.8333, 0.6667, 0.527], ["N", 0.8333, 0.1667, 0.527], ["Ga", 0.0, 0.5, 0.4855], ["Ga", 0.1667, 0.8333, 0.4855], ["Ga", 0.0, 0.0, 0.4855], ["Ga", 0.1667, 0.3333, 0.4855], ["Ga", 0.3333, 0.6667, 0.4855], ["Ga", 0.3333, 0.1667, 0.4855], ["Ga", 0.5, 0.5, 0.4855], ["Ga", 0.6667, 0.8333, 0.4855], ["Ga", 0.5, 0.0, 0.4855], ["Ga", 0.6667, 0.3333, 0.4855], ["Ga", 0.8333, 0.6667, 0.4855], ["Ga", 0.8333, 0.1667, 0.4855], ["N", 0.1667, 0.6667, 0.4719], ["N", 0.3333, 1.0, 0.4719], ["N", 0.1667, 0.1667, 0.4719], ["N", 0.3333, 0.5, 0.4719], ["N", 0.5, 0.8333, 0.4719], ["N", 0.5, 0.3333, 0.4719], ["N", 0.6667, 0.6667, 0.4719], ["N", 0.8333, 1.0, 0.4719], ["N", 0.6667, 0.1667, 0.4719], ["N", 0.8333, 0.5, 0.4719], ["N", 0.0, 0.8333, 0.4719], ["N", 1.0, 0.3333, 0.4719], ["Ga", 0.1667, 0.6667, 0.4303], ["Ga", 0.3333, 1.0, 0.4303], ["Ga", 0.1667, 0.1667, 0.4303], ["Ga", 0.3333, 0.5, 0.4303], ["Ga", 0.5, 0.8333, 0.4303], ["Ga", 0.5, 0.3333, 0.4303], ["Ga", 0.6667, 0.6667, 0.4303], ["Ga", 0.8333, 1.0, 0.4303], ["Ga", 0.6667, 0.1667, 0.4303], ["Ga", 0.8333, 0.5, 0.4303], ["Ga", 0.0, 0.8333, 0.4303], ["Ga", 1.0, 0.3333, 0.4303], ["N", 0.0, 0.5, 0.4167], ["N", 0.1667, 0.8333, 0.4167], ["N", 0.0, 0.0, 0.4167], ["N", 0.1667, 0.3333, 0.4167], ["N", 0.3333, 0.6667, 0.4167], ["N", 0.3333, 0.1667, 0.4167], ["N", 0.5, 0.5, 0.4167], ["N", 0.6667, 0.8333, 0.4167], ["N", 0.5, 0.0, 0.4167], ["N", 0.6667, 0.3333, 0.4167], ["N", 0.8333, 0.6667, 0.4167], ["N", 0.8333, 0.1667, 0.4167], ["Ga", 0.0, 0.5, 0.3752], ["Ga", 0.1667, 0.8333, 0.3752], ["Ga", 0.0, 0.0, 0.3752], ["Ga", 0.1667, 0.3333, 0.3752], ["Ga", 0.3333, 0.6667, 0.3752], ["Ga", 0.3333, 0.1667, 0.3752], ["Ga", 0.5, 0.5, 0.3752], ["Ga", 0.6667, 0.8333, 0.3752], ["Ga", 0.5, 0.0, 0.3752], ["Ga", 0.6667, 0.3333, 0.3752], ["Ga", 0.8333, 0.6667, 0.3752], ["Ga", 0.8333, 0.1667, 0.3752], ["N", 0.1667, 0.6667, 0.3616], ["N", 0.3333, 1.0, 0.3616], ["N", 0.1667, 0.1667, 0.3616], ["N", 0.3333, 0.5, 0.3616], ["N", 0.5, 0.8333, 0.3616], ["N", 0.5, 0.3333, 0.3616], ["N", 0.6667, 0.6667, 0.3616], ["N", 0.8333, 1.0, 0.3616], ["N", 0.6667, 0.1667, 0.3616], ["N", 0.8333, 0.5, 0.3616], ["N", 0.0, 0.8333, 0.3616], ["N", 1.0, 0.3333, 0.3616], ["H", 0.3333, 1.0, 0.3399], ["H", 0.1667, 0.1667, 0.3399], ["H", 0.3333, 0.5, 0.3399], ["H", 0.5, 0.8333, 0.3399], ["H", 0.6667, 0.6667, 0.3399], ["H", 0.6667, 0.1667, 0.3399], ["H", 0.8333, 0.5, 0.3399], ["H", 0.0, 0.8333, 0.3399], ["H", 1.0, 0.3333, 0.3399], ["Ga", 0.9921, 0.494, 0.9997], ["Ga", 0.1634, 0.8302, 0.0006], ["Ga", 0.9943, 0.9953, 0.9992], ["Ga", 0.1656, 0.3329, 0.001], ["Ga", 0.3308, 0.6664, 0.0012], ["Ga", 0.3302, 0.161, 0.001], ["Ga", 0.4946, 0.4935, 0.0002], ["Ga", 0.6612, 0.8282, 0.9997], ["Ga", 0.5034, 0.9973, 0.0028], ["Ga", 0.6593, 0.3284, 0.9986], ["Ga", 0.8289, 0.6605, 0.999], ["Ga", 0.8313, 0.1624, 0.0011], ["N", 0.1594, 0.6613, 0.0131], ["N", 0.3316, 0.9952, 0.0144], ["N", 0.1626, 0.1627, 0.0127], ["N", 0.3315, 0.4983, 0.0144], ["N", 0.4983, 0.8291, 0.015], ["N", 0.4959, 0.3287, 0.0139], ["N", 0.6628, 0.661, 0.0125], ["N", 0.8293, 0.9954, 0.0141], ["N", 0.6684, 0.169, 0.0137], ["N", 0.8266, 0.4942, 0.0133], ["N", 0.9953, 0.829, 0.0131], ["N", 0.9976, 0.3309, 0.0139], ["Ga", 0.1655, 0.6658, 0.055], ["Ga", 0.333, 0.9993, 0.0555], ["Ga", 0.1659, 0.1659, 0.0548], ["Ga", 0.3335, 0.4999, 0.0554], ["Ga", 0.5003, 0.8325, 0.0558], ["Ga", 0.5002, 0.3331, 0.0552], ["Ga", 0.6664, 0.666, 0.0546], ["Ga", 0.8329, 0.9993, 0.0551], ["Ga", 0.6677, 0.1681, 0.0553], ["Ga", 0.8323, 0.4992, 0.0547], ["Ga", 0.9991, 0.8327, 0.0548], ["Ga", 0.9998, 0.3334, 0.0552], ["N", 0.0, 0.5, 0.0687], ["N", 0.1667, 0.8333, 0.0687], ["N", 0.0, 0.0, 0.0687], ["N", 0.1667, 0.3333, 0.0687], ["N", 0.3333, 0.6667, 0.0687], ["N", 0.3333, 0.1667, 0.0687], ["N", 0.5, 0.5, 0.0687], ["N", 0.6667, 0.8333, 0.0687], ["N", 0.5, 0.0, 0.0687], ["N", 0.6667, 0.3333, 0.0687], ["N", 0.8333, 0.6667, 0.0687], ["N", 0.8333, 0.1667, 0.0687], ["Ga", 0.0, 0.5, 0.1103], ["Ga", 0.1667, 0.8333, 0.1103], ["Ga", 0.0, 0.0, 0.1103], ["Ga", 0.1667, 0.3333, 0.1103], ["Ga", 0.3333, 0.6667, 0.1103], ["Ga", 0.3333, 0.1667, 0.1103], ["Ga", 0.5, 0.5, 0.1103], ["Ga", 0.6667, 0.8333, 0.1103], ["Ga", 0.5, 0.0, 0.1103], ["Ga", 0.6667, 0.3333, 0.1103], ["Ga", 0.8333, 0.6667, 0.1103], ["Ga", 0.8333, 0.1667, 0.1103], ["N", 0.1667, 0.6667, 0.1239], ["N", 0.3333, 1.0, 0.1239], ["N", 0.1667, 0.1667, 0.1239], ["N", 0.3333, 0.5, 0.1239], ["N", 0.5, 0.8333, 0.1239], ["N", 0.5, 0.3333, 0.1239], ["N", 0.6667, 0.6667, 0.1239], ["N", 0.8333, 1.0, 0.1239], ["N", 0.6667, 0.1667, 0.1239], ["N", 0.8333, 0.5, 0.1239], ["N", 0.0, 0.8333, 0.1239], ["N", 1.0, 0.3333, 0.1239], ["Ga", 0.1667, 0.6667, 0.1654], ["Ga", 0.3333, 1.0, 0.1654], ["Ga", 0.1667, 0.1667, 0.1654], ["Ga", 0.3333, 0.5, 0.1654], ["Ga", 0.5, 0.8333, 0.1654], ["Ga", 0.5, 0.3333, 0.1654], ["Ga", 0.6667, 0.6667, 0.1654], ["Ga", 0.8333, 1.0, 0.1654], ["Ga", 0.6667, 0.1667, 0.1654], ["Ga", 0.8333, 0.5, 0.1654], ["Ga", 0.0, 0.8333, 0.1654], ["Ga", 1.0, 0.3333, 0.1654], ["N", 0.0, 0.5, 0.179], ["N", 0.1667, 0.8333, 0.179], ["N", 0.0, 0.0, 0.179], ["N", 0.1667, 0.3333, 0.179], ["N", 0.3333, 0.6667, 0.179], ["N", 0.3333, 0.1667, 0.179], ["N", 0.5, 0.5, 0.179], ["N", 0.6667, 0.8333, 0.179], ["N", 0.5, 0.0, 0.179], ["N", 0.6667, 0.3333, 0.179], ["N", 0.8333, 0.6667, 0.179], ["N", 0.8333, 0.1667, 0.179], ["Ga", 0.0, 0.5, 0.2206], ["Ga", 0.1667, 0.8333, 0.2206], ["Ga", 0.0, 0.0, 0.2206], ["Ga", 0.1667, 0.3333, 0.2206], ["Ga", 0.3333, 0.6667, 0.2206], ["Ga", 0.3333, 0.1667, 0.2206], ["Ga", 0.5, 0.5, 0.2206], ["Ga", 0.6667, 0.8333, 0.2206], ["Ga", 0.5, 0.0, 0.2206], ["Ga", 0.6667, 0.3333, 0.2206], ["Ga", 0.8333, 0.6667, 0.2206], ["Ga", 0.8333, 0.1667, 0.2206], ["N", 0.1667, 0.6667, 0.2342], ["N", 0.3333, 1.0, 0.2342], ["N", 0.1667, 0.1667, 0.2342], ["N", 0.3333, 0.5, 0.2342], ["N", 0.5, 0.8333, 0.2342], ["N", 0.5, 0.3333, 0.2342], ["N", 0.6667, 0.6667, 0.2342], ["N", 0.8333, 1.0, 0.2342], ["N", 0.6667, 0.1667, 0.2342], ["N", 0.8333, 0.5, 0.2342], ["N", 0.0, 0.8333, 0.2342], ["N", 1.0, 0.3333, 0.2342], ["H", 0.3333, 1.0, 0.2558], ["H", 0.1667, 0.1667, 0.2558], ["H", 0.3333, 0.5, 0.2558], ["H", 0.5, 0.8333, 0.2558], ["H", 0.6667, 0.6667, 0.2558], ["H", 0.6667, 0.1667, 0.2558], ["H", 0.8333, 0.5, 0.2558], ["H", 0.0, 0.8333, 0.2558], ["H", 1.0, 0.3333, 0.2558], ["O", 0.0785, 0.8203, 0.7873], ["Sm", 0.1945, 0.069, 0.663], ["O", 0.0018, 0.3252, 0.8601], ["O", 0.4577, 0.4597, 0.961], ["O", 0.3408, 0.3663, 0.91], ["Hf", 0.807, 0.4811, 0.9338], ["O", 0.351, 0.8499, 0.9105], ["Hf", 0.9966, 0.3226, 0.9384], ["O", 0.596, 0.7512, 0.861], ["O", 0.9801, 0.1735, 0.9073], ["Hf", 0.9938, 0.332, 0.657], ["O", 0.9677, 0.533, 0.8344], ["O", 0.951, 0.4556, 0.9604], ["O", 0.2698, 0.8835, 0.7392], ["Hf", 0.2957, 0.9867, 0.7756], ["Hf", 0.6392, 0.6226, 0.7743], ["Hf", 0.567, 0.5585, 0.88], ["O", 0.1757, 0.8509, 0.9611], ["O", 0.0167, 0.9734, 0.6928], ["Hf", 0.7368, 0.8745, 0.8297], ["O", 0.687, 0.2106, 0.8528], ["O", 0.5413, 0.9382, 0.7357], ["O", 0.0525, 0.0252, 0.7517], ["Sm", 0.9976, 0.8203, 0.9332], ["O", 0.9439, 0.9041, 0.8383], ["O", 0.6073, 0.136, 0.6826], ["Hf", 0.3316, 0.5483, 0.8225], ["Sm", 0.9911, 0.3238, 0.8097], ["Hf", 0.8104, 0.9777, 0.9383], ["O", 0.7094, 0.5732, 0.8557], ["Hf", 0.478, 0.6456, 0.657], ["O", 0.3385, 0.6836, 0.6345], ["O", 0.3825, 0.5239, 0.6891], ["O", 0.9558, 0.6287, 0.9091], ["Hf", 0.8388, 0.5294, 0.6597], ["O", 0.3224, 0.8846, 0.81], ["O", 0.1463, 0.3324, 0.636], ["O", 0.176, 0.6918, 0.6863], ["O", 0.3718, 0.1821, 0.6336], ["O", 0.6825, 0.359, 0.634], ["O", 0.1635, 0.7702, 0.8578], ["O", 0.6919, 0.2243, 0.7359], ["O", 0.8955, 0.4119, 0.6838], ["O", 0.9918, 0.9802, 0.637], ["O", 0.9816, 0.4924, 0.6345], ["O", 0.9778, 0.5224, 0.7404], ["Sm", 0.7395, 0.4315, 0.8299], ["Hf", 0.2956, 0.9499, 0.8789], ["Hf", 0.9899, 0.0012, 0.8756], ["O", 0.3358, 0.6671, 0.9627], ["O", 0.8303, 0.6799, 0.6346], ["O", 0.5593, 0.4455, 0.7458], ["Sm", 0.6099, 0.306, 0.7692], ["O", 0.6567, 0.4399, 0.6828], ["Hf", 0.8927, 0.3392, 0.7238], ["O", 0.8245, 0.0281, 0.86], ["O", 0.3349, 0.9982, 0.6831], ["O", 0.9101, 0.6996, 0.6861], ["O", 0.1883, 0.5774, 0.8028], ["O", 0.8306, 0.1715, 0.6364], ["O", 0.6686, 0.8424, 0.6363], ["O", 0.9916, 0.2482, 0.6955], ["Hf", 0.9992, 0.9695, 0.7914], ["Hf", 0.8521, 0.8324, 0.666], ["O", 0.7885, 0.8094, 0.7914], ["O", 0.8584, 0.345, 0.909], ["Hf", 0.5225, 0.0596, 0.8272], ["O", 0.4007, 0.4294, 0.8552], ["O", 0.2155, 0.0933, 0.7998], ["O", 0.4981, 0.5163, 0.6329], ["O", 0.5147, 0.6253, 0.8034], ["Hf", 0.5195, 0.4767, 0.7059], ["O", 0.4077, 0.1491, 0.7462], ["Sm", 0.057, 0.558, 0.8783], ["O", 0.5208, 0.0056, 0.9644], ["Sm", 0.7203, 0.0725, 0.7709], ["O", 0.2211, 0.3494, 0.8139], ["O", 0.1655, 0.1789, 0.862], ["O", 0.3442, 0.1485, 0.9619], ["Sm", 0.0703, 0.7213, 0.7198], ["O", 0.6304, 0.4599, 0.9105], ["O", 0.4633, 0.9235, 0.8611], ["Hf", 0.5185, 0.8376, 0.8919], ["O", 0.9136, 0.0891, 0.8019], ["O", 0.4153, 0.1221, 0.9112], ["O", 0.4956, 0.8382, 0.6798], ["O", 0.1256, 0.9478, 0.8956], ["O", 0.5007, 0.9912, 0.6336], ["Hf", 0.4591, 0.0469, 0.7192], ["O", 0.8391, 0.6419, 0.9597], ["Hf", 0.5278, 0.2475, 0.663], ["Hf", 0.6136, 0.8284, 0.7154], ["O", 0.2585, 0.5559, 0.8613], ["O", 0.8579, 0.8774, 0.9075], ["O", 0.1605, 0.4673, 0.9122], ["O", 0.5137, 0.0792, 0.7845], ["O", 0.56, 0.6618, 0.7381], ["O", 0.631, 0.9601, 0.814], ["O", 0.5121, 0.2889, 0.8143], ["O", 0.9372, 0.2186, 0.7493], ["Hf", 0.6601, 0.0126, 0.6582], ["O", 0.7866, 0.2815, 0.796], ["O", 0.9712, 0.9756, 0.9602], ["O", 0.4836, 0.6538, 0.9096], ["O", 0.6507, 0.6928, 0.6846], ["O", 0.1651, 0.3588, 0.9617], ["O", 0.3984, 0.2723, 0.6895], ["Hf", 0.1286, 0.7159, 0.8159], ["O", 0.1836, 0.8682, 0.6353], ["O", 0.6809, 0.008, 0.9074], ["O", 0.7775, 0.9405, 0.7412], ["O", 0.731, 0.5221, 0.7895], ["O", 0.3667, 0.0942, 0.8491], ["O", 0.6377, 0.3372, 0.9587], ["Hf", 0.2016, 0.3626, 0.8792], ["Hf", 0.9545, 0.0735, 0.722], ["Hf", 0.8128, 0.185, 0.8795], ["O", 0.6678, 0.8347, 0.961], ["Hf", 0.3405, 0.5272, 0.9397], ["O", 0.8537, 0.1567, 0.9613], ["Hf", 0.3046, 0.8228, 0.6596], ["Hf", 0.4614, 0.3053, 0.9336], ["O", 0.7791, 0.9678, 0.6868], ["Hf", 0.3235, 0.2362, 0.8296], ["Hf", 0.3641, 0.9809, 0.9438]]}, "structure_after_r2scan": {"lattice_angstrom": [[9.567, 5.524, 0.0], [-9.567, 5.524, 0.0], [0.0, 0.0, 47.094]], "sites_fractional": [["Ga", 0.0015, 0.5025, 0.5949], ["Ga", 0.1676, 0.8362, 0.5959], ["Ga", 0.9996, 0.9976, 0.5976], ["Ga", 0.1703, 0.3329, 0.596], ["Ga", 0.3325, 0.6685, 0.5958], ["Ga", 0.3394, 0.1681, 0.5949], ["Ga", 0.5019, 0.5015, 0.5953], ["Ga", 0.6679, 0.8335, 0.5963], ["Ga", 0.5004, 0.0006, 0.595], ["Ga", 0.6704, 0.3367, 0.5945], ["Ga", 0.8339, 0.6697, 0.5951], ["Ga", 0.8348, 0.1679, 0.5947], ["N", 0.1675, 0.6685, 0.5821], ["N", 0.3357, 0.0009, 0.5814], ["N", 0.1679, 0.1645, 0.5831], ["N", 0.3328, 0.5012, 0.5823], ["N", 0.5017, 0.8338, 0.5822], ["N", 0.5033, 0.3363, 0.5815], ["N", 0.6682, 0.6695, 0.5817], ["N", 0.835, 0.0008, 0.5828], ["N", 0.6688, 0.1679, 0.5819], ["N", 0.8359, 0.5038, 0.5816], ["N", 0.0012, 0.8351, 0.5821], ["N", 0.0023, 0.3339, 0.5823], ["Ga", 0.1671, 0.6673, 0.5408], ["Ga", 0.3335, 0.9999, 0.5405], ["Ga", 0.1664, 0.1658, 0.5412], ["Ga", 0.333, 0.5003, 0.5409], ["Ga", 0.5004, 0.8332, 0.5409], ["Ga", 0.5004, 0.3339, 0.5404], ["Ga", 0.667, 0.6673, 0.5406], ["Ga", 0.8337, 0.9996, 0.5411], ["Ga", 0.6668, 0.1667, 0.5405], ["Ga", 0.8338, 0.5009, 0.5405], ["Ga", 0.0003, 0.8338, 0.5409], ["Ga", 0.0006, 0.3335, 0.5408], ["N", 0.0, 0.5, 0.527], ["N", 0.1667, 0.8333, 0.527], ["N", 0.0, 0.0, 0.527], ["N", 0.1667, 0.3333, 0.527], ["N", 0.3333, 0.6667, 0.527], ["N", 0.3333, 0.1667, 0.527], ["N", 0.5, 0.5, 0.527], ["N", 0.6667, 0.8333, 0.527], ["N", 0.5, 0.0, 0.527], ["N", 0.6667, 0.3333, 0.527], ["N", 0.8333, 0.6667, 0.527], ["N", 0.8333, 0.1667, 0.527], ["Ga", 0.0, 0.5, 0.4855], ["Ga", 0.1667, 0.8333, 0.4855], ["Ga", 0.0, 0.0, 0.4855], ["Ga", 0.1667, 0.3333, 0.4855], ["Ga", 0.3333, 0.6667, 0.4855], ["Ga", 0.3333, 0.1667, 0.4855], ["Ga", 0.5, 0.5, 0.4855], ["Ga", 0.6667, 0.8333, 0.4855], ["Ga", 0.5, 0.0, 0.4855], ["Ga", 0.6667, 0.3333, 0.4855], ["Ga", 0.8333, 0.6667, 0.4855], ["Ga", 0.8333, 0.1667, 0.4855], ["N", 0.1667, 0.6667, 0.4719], ["N", 0.3333, 1.0, 0.4719], ["N", 0.1667, 0.1667, 0.4719], ["N", 0.3333, 0.5, 0.4719], ["N", 0.5, 0.8333, 0.4719], ["N", 0.5, 0.3333, 0.4719], ["N", 0.6667, 0.6667, 0.4719], ["N", 0.8333, 1.0, 0.4719], ["N", 0.6667, 0.1667, 0.4719], ["N", 0.8333, 0.5, 0.4719], ["N", 0.0, 0.8333, 0.4719], ["N", 1.0, 0.3333, 0.4719], ["Ga", 0.1667, 0.6667, 0.4303], ["Ga", 0.3333, 1.0, 0.4303], ["Ga", 0.1667, 0.1667, 0.4303], ["Ga", 0.3333, 0.5, 0.4303], ["Ga", 0.5, 0.8333, 0.4303], ["Ga", 0.5, 0.3333, 0.4303], ["Ga", 0.6667, 0.6667, 0.4303], ["Ga", 0.8333, 1.0, 0.4303], ["Ga", 0.6667, 0.1667, 0.4303], ["Ga", 0.8333, 0.5, 0.4303], ["Ga", 0.0, 0.8333, 0.4303], ["Ga", 1.0, 0.3333, 0.4303], ["N", 0.0, 0.5, 0.4167], ["N", 0.1667, 0.8333, 0.4167], ["N", 0.0, 0.0, 0.4167], ["N", 0.1667, 0.3333, 0.4167], ["N", 0.3333, 0.6667, 0.4167], ["N", 0.3333, 0.1667, 0.4167], ["N", 0.5, 0.5, 0.4167], ["N", 0.6667, 0.8333, 0.4167], ["N", 0.5, 0.0, 0.4167], ["N", 0.6667, 0.3333, 0.4167], ["N", 0.8333, 0.6667, 0.4167], ["N", 0.8333, 0.1667, 0.4167], ["Ga", 0.0, 0.5, 0.3752], ["Ga", 0.1667, 0.8333, 0.3752], ["Ga", 0.0, 0.0, 0.3752], ["Ga", 0.1667, 0.3333, 0.3752], ["Ga", 0.3333, 0.6667, 0.3752], ["Ga", 0.3333, 0.1667, 0.3752], ["Ga", 0.5, 0.5, 0.3752], ["Ga", 0.6667, 0.8333, 0.3752], ["Ga", 0.5, 0.0, 0.3752], ["Ga", 0.6667, 0.3333, 0.3752], ["Ga", 0.8333, 0.6667, 0.3752], ["Ga", 0.8333, 0.1667, 0.3752], ["N", 0.1667, 0.6667, 0.3616], ["N", 0.3333, 1.0, 0.3616], ["N", 0.1667, 0.1667, 0.3616], ["N", 0.3333, 0.5, 0.3616], ["N", 0.5, 0.8333, 0.3616], ["N", 0.5, 0.3333, 0.3616], ["N", 0.6667, 0.6667, 0.3616], ["N", 0.8333, 1.0, 0.3616], ["N", 0.6667, 0.1667, 0.3616], ["N", 0.8333, 0.5, 0.3616], ["N", 0.0, 0.8333, 0.3616], ["N", 1.0, 0.3333, 0.3616], ["H", 0.3333, 1.0, 0.3399], ["H", 0.1667, 0.1667, 0.3399], ["H", 0.3333, 0.5, 0.3399], ["H", 0.5, 0.8333, 0.3399], ["H", 0.6667, 0.6667, 0.3399], ["H", 0.6667, 0.1667, 0.3399], ["H", 0.8333, 0.5, 0.3399], ["H", 0.0, 0.8333, 0.3399], ["H", 1.0, 0.3333, 0.3399], ["Ga", 0.9926, 0.4947, 0.9998], ["Ga", 0.1644, 0.8317, 0.001], ["Ga", 0.9935, 0.9967, 0.9991], ["Ga", 0.1656, 0.334, 0.0013], ["Ga", 0.3311, 0.6678, 0.0015], ["Ga", 0.3307, 0.1629, 0.001], ["Ga", 0.4954, 0.4951, 0.0006], ["Ga", 0.6619, 0.8297, 0.9997], ["Ga", 0.5034, 0.9981, 0.0026], ["Ga", 0.6598, 0.3301, 0.9986], ["Ga", 0.8295, 0.6612, 0.9991], ["Ga", 0.8318, 0.1634, 0.0009], ["N", 0.1595, 0.6622, 0.0133], ["N", 0.3328, 0.9973, 0.0145], ["N", 0.1629, 0.1637, 0.0127], ["N", 0.3321, 0.4996, 0.0145], ["N", 0.499, 0.8306, 0.015], ["N", 0.4965, 0.3299, 0.014], ["N", 0.6638, 0.6626, 0.0127], ["N", 0.8292, 0.9966, 0.0142], ["N", 0.6685, 0.1698, 0.0135], ["N", 0.8272, 0.4948, 0.0134], ["N", 0.9958, 0.8305, 0.013], ["N", 0.9976, 0.3316, 0.014], ["Ga", 0.1654, 0.6658, 0.055], ["Ga", 0.3333, 0.9997, 0.0556], ["Ga", 0.1658, 0.166, 0.0548], ["Ga", 0.3335, 0.5001, 0.0555], ["Ga", 0.5004, 0.8329, 0.0557], ["Ga", 0.5002, 0.3331, 0.0552], ["Ga", 0.6666, 0.6664, 0.0546], ["Ga", 0.8328, 0.9994, 0.0551], ["Ga", 0.6676, 0.1682, 0.0551], ["Ga", 0.8323, 0.4992, 0.0548], ["Ga", 0.999, 0.8329, 0.0547], ["Ga", 0.9996, 0.3334, 0.0552], ["N", 0.0, 0.5, 0.0687], ["N", 0.1667, 0.8333, 0.0687], ["N", 0.0, 0.0, 0.0687], ["N", 0.1667, 0.3333, 0.0687], ["N", 0.3333, 0.6667, 0.0687], ["N", 0.3333, 0.1667, 0.0687], ["N", 0.5, 0.5, 0.0687], ["N", 0.6667, 0.8333, 0.0687], ["N", 0.5, 0.0, 0.0687], ["N", 0.6667, 0.3333, 0.0687], ["N", 0.8333, 0.6667, 0.0687], ["N", 0.8333, 0.1667, 0.0687], ["Ga", 0.0, 0.5, 0.1103], ["Ga", 0.1667, 0.8333, 0.1103], ["Ga", 0.0, 0.0, 0.1103], ["Ga", 0.1667, 0.3333, 0.1103], ["Ga", 0.3333, 0.6667, 0.1103], ["Ga", 0.3333, 0.1667, 0.1103], ["Ga", 0.5, 0.5, 0.1103], ["Ga", 0.6667, 0.8333, 0.1103], ["Ga", 0.5, 0.0, 0.1103], ["Ga", 0.6667, 0.3333, 0.1103], ["Ga", 0.8333, 0.6667, 0.1103], ["Ga", 0.8333, 0.1667, 0.1103], ["N", 0.1667, 0.6667, 0.1239], ["N", 0.3333, 1.0, 0.1239], ["N", 0.1667, 0.1667, 0.1239], ["N", 0.3333, 0.5, 0.1239], ["N", 0.5, 0.8333, 0.1239], ["N", 0.5, 0.3333, 0.1239], ["N", 0.6667, 0.6667, 0.1239], ["N", 0.8333, 1.0, 0.1239], ["N", 0.6667, 0.1667, 0.1239], ["N", 0.8333, 0.5, 0.1239], ["N", 0.0, 0.8333, 0.1239], ["N", 1.0, 0.3333, 0.1239], ["Ga", 0.1667, 0.6667, 0.1654], ["Ga", 0.3333, 1.0, 0.1654], ["Ga", 0.1667, 0.1667, 0.1654], ["Ga", 0.3333, 0.5, 0.1654], ["Ga", 0.5, 0.8333, 0.1654], ["Ga", 0.5, 0.3333, 0.1654], ["Ga", 0.6667, 0.6667, 0.1654], ["Ga", 0.8333, 1.0, 0.1654], ["Ga", 0.6667, 0.1667, 0.1654], ["Ga", 0.8333, 0.5, 0.1654], ["Ga", 0.0, 0.8333, 0.1654], ["Ga", 1.0, 0.3333, 0.1654], ["N", 0.0, 0.5, 0.179], ["N", 0.1667, 0.8333, 0.179], ["N", 0.0, 0.0, 0.179], ["N", 0.1667, 0.3333, 0.179], ["N", 0.3333, 0.6667, 0.179], ["N", 0.3333, 0.1667, 0.179], ["N", 0.5, 0.5, 0.179], ["N", 0.6667, 0.8333, 0.179], ["N", 0.5, 0.0, 0.179], ["N", 0.6667, 0.3333, 0.179], ["N", 0.8333, 0.6667, 0.179], ["N", 0.8333, 0.1667, 0.179], ["Ga", 0.0, 0.5, 0.2206], ["Ga", 0.1667, 0.8333, 0.2206], ["Ga", 0.0, 0.0, 0.2206], ["Ga", 0.1667, 0.3333, 0.2206], ["Ga", 0.3333, 0.6667, 0.2206], ["Ga", 0.3333, 0.1667, 0.2206], ["Ga", 0.5, 0.5, 0.2206], ["Ga", 0.6667, 0.8333, 0.2206], ["Ga", 0.5, 0.0, 0.2206], ["Ga", 0.6667, 0.3333, 0.2206], ["Ga", 0.8333, 0.6667, 0.2206], ["Ga", 0.8333, 0.1667, 0.2206], ["N", 0.1667, 0.6667, 0.2342], ["N", 0.3333, 1.0, 0.2342], ["N", 0.1667, 0.1667, 0.2342], ["N", 0.3333, 0.5, 0.2342], ["N", 0.5, 0.8333, 0.2342], ["N", 0.5, 0.3333, 0.2342], ["N", 0.6667, 0.6667, 0.2342], ["N", 0.8333, 1.0, 0.2342], ["N", 0.6667, 0.1667, 0.2342], ["N", 0.8333, 0.5, 0.2342], ["N", 0.0, 0.8333, 0.2342], ["N", 1.0, 0.3333, 0.2342], ["H", 0.3333, 1.0, 0.2558], ["H", 0.1667, 0.1667, 0.2558], ["H", 0.3333, 0.5, 0.2558], ["H", 0.5, 0.8333, 0.2558], ["H", 0.6667, 0.6667, 0.2558], ["H", 0.6667, 0.1667, 0.2558], ["H", 0.8333, 0.5, 0.2558], ["H", 0.0, 0.8333, 0.2558], ["H", 1.0, 0.3333, 0.2558], ["O", 0.1049, 0.8531, 0.7875], ["Sm", 0.1872, 0.1412, 0.6644], ["O", 0.0155, 0.3407, 0.8619], ["O", 0.4605, 0.4636, 0.9616], ["O", 0.3373, 0.3672, 0.912], ["Hf", 0.8087, 0.4799, 0.9341], ["O", 0.3394, 0.854, 0.9101], ["Hf", 0.9974, 0.3229, 0.9381], ["O", 0.5636, 0.7526, 0.8606], ["O", 0.9749, 0.1708, 0.9079], ["Hf", 0.0018, 0.3251, 0.6559], ["O", 0.9867, 0.5569, 0.8334], ["O", 0.9536, 0.4577, 0.9606], ["O", 0.2975, 0.9169, 0.7405], ["Hf", 0.3208, 0.0201, 0.7764], ["Hf", 0.6668, 0.6742, 0.7721], ["Hf", 0.585, 0.5889, 0.8834], ["O", 0.1799, 0.8551, 0.9619], ["O", 0.0248, 0.9588, 0.6932], ["Hf", 0.7376, 0.8545, 0.8323], ["O", 0.7068, 0.2282, 0.8516], ["O", 0.5669, 0.9651, 0.735], ["O", 0.059, 0.0316, 0.7509], ["Sm", 0.9994, 0.8256, 0.9327], ["O", 0.9597, 0.9257, 0.8382], ["O", 0.6306, 0.1443, 0.6828], ["Hf", 0.3748, 0.5973, 0.8268], ["Sm", 0.0212, 0.3686, 0.8111], ["Hf", 0.8066, 0.9802, 0.9376], ["O", 0.7305, 0.6519, 0.8546], ["Hf", 0.4826, 0.6521, 0.657], ["O", 0.3413, 0.6877, 0.6354], ["O", 0.3925, 0.5282, 0.6892], ["O", 0.9459, 0.6283, 0.9082], ["Hf", 0.843, 0.5205, 0.659], ["O", 0.3446, 0.9122, 0.8107], ["O", 0.154, 0.3146, 0.6354], ["O", 0.1889, 0.7204, 0.6898], ["O", 0.3623, 0.1768, 0.6336], ["O", 0.683, 0.3476, 0.6335], ["O", 0.1755, 0.7971, 0.8573], ["O", 0.6988, 0.2468, 0.7345], ["O", 0.9154, 0.4084, 0.6837], ["O", 0.9909, 0.9809, 0.6369], ["O", 0.9865, 0.4862, 0.6339], ["O", 0.974, 0.5438, 0.7412], ["Sm", 0.7542, 0.4824, 0.8315], ["Hf", 0.3084, 0.9789, 0.878], ["Hf", 0.999, 0.019, 0.8758], ["O", 0.3346, 0.6694, 0.9631], ["O", 0.8314, 0.6712, 0.6344], ["O", 0.6153, 0.507, 0.7417], ["Sm", 0.6389, 0.3477, 0.7692], ["O", 0.6624, 0.4274, 0.6816], ["Hf", 0.8974, 0.3617, 0.7247], ["O", 0.8236, 0.0271, 0.8605], ["O", 0.3658, 0.0245, 0.6823], ["O", 0.9069, 0.6878, 0.6852], ["O", 0.2296, 0.6194, 0.8063], ["O", 0.8367, 0.1678, 0.6358], ["O", 0.6699, 0.8393, 0.6364], ["O", 0.0302, 0.2296, 0.689], ["Hf", 0.0225, 0.0066, 0.7922], ["Hf", 0.8596, 0.8263, 0.6657], ["O", 0.8125, 0.8514, 0.7922], ["O", 0.8573, 0.3437, 0.91], ["Hf", 0.5445, 0.0673, 0.8278], ["O", 0.4284, 0.4508, 0.8598], ["O", 0.2391, 0.1287, 0.7994], ["O", 0.5001, 0.5195, 0.6333], ["O", 0.5605, 0.6684, 0.8069], ["Hf", 0.5346, 0.4796, 0.703], ["O", 0.4299, 0.1816, 0.7472], ["Sm", 0.0749, 0.5793, 0.8789], ["O", 0.5177, 0.0045, 0.9641], ["Sm", 0.7416, 0.0884, 0.7717], ["O", 0.2598, 0.3965, 0.8192], ["O", 0.1765, 0.1956, 0.8621], ["O", 0.3456, 0.1534, 0.9618], ["Sm", 0.0756, 0.7624, 0.7212], ["O", 0.6351, 0.4664, 0.9096], ["O", 0.4688, 0.9411, 0.8627], ["Hf", 0.507, 0.8422, 0.8933], ["O", 0.9612, 0.1442, 0.7988], ["O", 0.4219, 0.1315, 0.9113], ["O", 0.5022, 0.8401, 0.6797], ["O", 0.1331, 0.9648, 0.8955], ["O", 0.5111, 0.0061, 0.6343], ["Hf", 0.481, 0.0736, 0.7201], ["O", 0.8394, 0.6403, 0.9602], ["Hf", 0.5226, 0.2288, 0.6617], ["Hf", 0.6068, 0.826, 0.7168], ["O", 0.2808, 0.5823, 0.8647], ["O", 0.8555, 0.8808, 0.9066], ["O", 0.1644, 0.4703, 0.913], ["O", 0.5381, 0.1104, 0.7865], ["O", 0.528, 0.6805, 0.7449], ["O", 0.6508, 0.9694, 0.8161], ["O", 0.5324, 0.3409, 0.8138], ["O", 0.9351, 0.2183, 0.7418], ["Hf", 0.6687, 0.0137, 0.6592], ["O", 0.8161, 0.3134, 0.7921], ["O", 0.9683, 0.9807, 0.9603], ["O", 0.4919, 0.6639, 0.9121], ["O", 0.656, 0.6925, 0.6861], ["O", 0.165, 0.3607, 0.9623], ["O", 0.4056, 0.2781, 0.6885], ["Hf", 0.1514, 0.7469, 0.8158], ["O", 0.1812, 0.8439, 0.6341], ["O", 0.6766, 0.0105, 0.9074], ["O", 0.7811, 0.9181, 0.7408], ["O", 0.7539, 0.571, 0.7904], ["O", 0.3925, 0.1256, 0.8488], ["O", 0.638, 0.3396, 0.9588], ["Hf", 0.2189, 0.3809, 0.8787], ["Hf", 0.9534, 0.0643, 0.7201], ["Hf", 0.8203, 0.1906, 0.8789], ["O", 0.6682, 0.8371, 0.9611], ["Hf", 0.3402, 0.5281, 0.9407], ["O", 0.8535, 0.1589, 0.9614], ["Hf", 0.3116, 0.8375, 0.6608], ["Hf", 0.4636, 0.3114, 0.9335], ["O", 0.7865, 0.9666, 0.687], ["Hf", 0.3468, 0.2666, 0.8299], ["Hf", 0.3636, 0.986, 0.9438]]}, "definitions": "The barrier for holes is the channel's valence edge less the insulator's, and that for electrons is the insulator's conduction edge less the channel's. By our own rule, the glass's valence edge passes over one filled level for every 20 anions, which in oxides usually puts it 0.2 to 0.7 eV under the highest, and with nitrogen can put it further. Its conduction edge passes over up to as many empty levels that are spread over fewer than ten atoms.", "run_times": ["r²SCAN and HSE06 on the channel's crystal in our DFT code (4 atoms): 11 s on 16 vCPUs (Intel Xeon).", "melt, quench and vibrations of the glass with PET-MAD, 6 runs (87 atoms): 969 to 1,688 s each on 4 vCPUs (AMD EPYC, Intel Xeon).", "r²SCAN relaxation of the glass in our DFT code, 6 runs (87 atoms): 124 to 703 s each on 16 vCPUs (AMD EPYC, Intel Xeon).", "levels of the glass in our DFT code, once with HSE06 and twice with dielectric-dependent PBE0, 6 runs (87 atoms): 295 to 538 s each on 16 vCPUs (AMD EPYC, Intel Xeon).", "melt and quench of the insulator on the channel with PET-MAD, 10 runs (293 atoms): 997 to 1,511 s each on 16 vCPUs (AMD EPYC, Intel Xeon).", "r²SCAN relaxation of the stack in our DFT code, 10 runs (383 atoms): 609 to 1,025 s each on 16 vCPUs (AMD EPYC, Intel Xeon)."]}